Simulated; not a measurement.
{"formula": "AgCuGa2O4", "space_group": "P-6m2", "property": "point defect", "of": {"defect": "Cu on Ag's site"}, "method": {"name": "HSE06 supercell at one k-point, with the atoms held where r²SCAN left them after a search in PBEsol, and corrected for its size", "program": "VASP 6.6.1, with our DFT code for the band gap and the permittivities, and pydefect 0.10.1 for the correction"}, "notes": ["Charges from +2 to −2 were calculated, in a supercell of 96 atoms whose images lie 10.3 Å apart. There, at one mean-value k-point, away from Γ, VASP relaxed 15 defect structures with PBEsol, and then, with r²SCAN, the best at each charge that the defect held. A relaxation stops, often at its first step in the second functional, once it is predicted to gain under 4 meV more in the first or 8 meV in the second, and that gain is counted. One that runs out of steps may have up to 50 meV left. The size correction (after Kumagai and Oba) uses a static permittivity of 7.6 to 11.6 by axis.", "VASP then ran HSE06 on one of the defect's structures and on the perfect cell, with the atoms held. Those are the states that were stable in r²SCAN or might become so, with any other spin that lay lowest in PBEsol but that neither of the two could hold, and the hybrid hasn't tested any other charge. The valence-band top is the perfect cell's highest level, moved by r²SCAN's step from its k-point to the true top, and the gap of 1.6 eV is HSE06's by our DFT code.", "Where Cu has a partly filled d or f shell, its levels are less sure, since its structures and spins come from semilocal functionals, and a hybrid too can misplace such a shell.", "An electron that might trap itself beside it wasn't sought. Only the nearest neighbours are listed, so longer bonds may be left out.", "The remaining notes are on the crystal's structure and ground state.", "r²SCAN binds monovalent Cu in oxides too weakly against divalent Cu and the metal, by about 0.1 eV for each Cu atom in our test against measurement. So it makes Cu₂O unstable against CuO and Cu, though the real one is stable.", "r²SCAN puts Cu's and Ag's filled d levels too high, so such a compound's gap is typically 0.8 to 1.5 eV too narrow, and can close."], "structure": {"cell": {"a": 2.976, "c": 11.924}, "sites": [["Ag", "1a", 0, 0, 0], ["Cu", "1d", "1/3", "2/3", 0.5], ["Ga", "2i", "2/3", "1/3", 0.2605], ["O", "2g", 0, 0, 0.1763], ["O", "2h", "1/3", "2/3", 0.3449]], "relaxed_in": "r²SCAN", "starting_structure": "a calculated one from the Open Quantum Materials Database"}, "values": {"host_band_gap_eV": 1.64, "stable_charges": [0], "transition_levels": []}, "ground_state": {"method": "r²SCAN", "program": "our DFT code", "energy_above_hull_meV_per_atom": 31, "magnetic_order": "none"}, "notes_on_the_results": {"notes": ["The defect is neutral at every Fermi level, with no level found in the gap. No positive state was found to be stable in the gap. No negative state was found to be stable in the gap.", "Counting from the valence-band top, the study from r²SCAN's energies, in the same gap, has no level in the gap.", "At a charge of 0, it has 2 O at 1.95 Å, where Ag had 2 O at 2.10 Å."], "on_the_method": {"known_error": "This sort of defect wasn't checked systematically, but donors' levels deeper than 0.1 eV were 0.3 eV from measured ones on average, and anion vacancies' 0.5 eV."}}, "run_times": {"this_property": ["Our DFT code, r²SCAN single point (8 atoms, 128 k-points): 8 s on 4 vCPUs (AMD EPYC).", "Our DFT code, HSE06 single point with band energies (8 atoms, 243 k-points, bands at 4 k-points): 70 s on 16 vCPUs (AMD EPYC).", "Our DFT code, r²SCAN single point with band energies (8 atoms, 300 k-points, bands at 4 k-points): 6 s on 4 vCPUs (AMD EPYC).", "Our DFT code, r²SCAN DFPT Γ-point phonons, permittivity and Born charges with their ground state (8 atoms, 363 k-points, further k-points of its own for the field's response): 34 s on 16 vCPUs (AMD EPYC).", "pydefect, finite-size charge corrections, 12 runs: 2 to 4 s each on 4 vCPUs (AMD EPYC), summing to 36 s.", "Its runs, timed or not, include those on the perfect crystal, and the semilocal search for the defect's structures."]}}